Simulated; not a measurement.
{"film": "amorphous In–Zn oxide (In:Zn = 2:1)", "defect": "an oxygen vacancy", "series": "Oxygen vacancies in amorphous In–Zn oxide (In:Zn = 2:1), from site to site", "method": "Plane-wave PAW DFT in our DFT code, at the one k-point (¼, ¼, ¼) and at the film's own fixed lattice. r²SCAN found the structures, with the middle of a smooth cutoff at 330 eV in the searches and then at 540 eV. HSE06, DD-PBE0 and HISS are single points at those structures, at 510 eV. DD-PBE0 has 1/ε∞ = 0.246 of exact exchange, by the film's calculated ε∞, and HISS is a double range-separated hybrid. An even number of electrons was relaxed without spin, and then tested for a lower magnetic state in r²SCAN, but in the hybrids only at saddles with a narrow gap. \"HSE06, relaxed\" is no single point, but has each structure converged again in HSE06. At each charge DFT relaxed starting structures about the site, and for a full shell that stayed there a learned potential proposed more. The lowest form at the site was taken, which needn't be the lowest in the cell. Where hops were searched, it then settled, step by step, into any lower minimum that it reaches with its electrons kept, either over less than 0.2 eV or, if that minimum is no hop away, by a way no higher than its lowest hop. Values are for the settled form unless they say otherwise. A vacancy lies at that O site of the perfect film which is left over when all O are matched to those by the least movement, so it can move while trapped electrons stay on some of the same metals. An ionised one often settles at another site, and its main level then includes that move. Annealing, which wasn't done, would let an ionised one find lower sites and the glass close up further about it, and so raise its levels. A formation energy has the Fermi level at the conduction edge, counts O from ½O₂ and H from ½H₂ at rest, and has Kumagai and Oba's correction for a charge's images. A level (q/q′) is the Fermi level at which those charges tie. Levels are counted from the same method's conduction edge in the perfect cell, with its atoms at rest, so a negative one is in the gap and a positive one in the band. That edge is at Γ, from a 2×2×2 mesh. Electrons that spread over more than a quarter of the atoms are the band's, and give no value. Atoms' shares and charges, lengths and harmonic wavenumbers are r²SCAN's. A free energy adds the ideal gas and three modes for each atom that comes or goes, and no other change in the film's vibrations or edges. To see whether the glass itself had relaxed, each full shell's form was undone, with any missing O put back in the best of up to 25 holes. A form one hop away wasn't, and may include such a gain. It's the end of one of the lowest few hops, and others may end lower. In, Ga and Zn count as bonded to O within 2.65, 2.35 and 2.5 Å, and to H within 2.45, 2.2 and 2.25. A bond to O is broken or made if it passes that by 0.15 Å on both sides. Coordinates are in Å from the O, the vacant site, the H or the middle of two H.", "film's_making": "The film is modelled by 8 cubic, periodic and stoichiometric cells of 168 atoms, with no surface and no hydrogen of their own. A learned potential cooled each from a melt, at 30 K/ps from 1,900 to 700 K, at no pressure. Most compositions were cooled more slowly, but those like this one then tend to crystallise. r²SCAN relaxed the cells to zero pressure, though a cube keeps a shear stress of about 1 GPa, and aged them: it put a vacancy (neutral, and +2) or a proton at each O, or a hydride beside each metal atom, relaxed, undid that and relaxed again, and kept any form that was over 0.04 eV lower with no O–O or metal–metal bond. A wider search can still find lower ones. A sputtered or ALD film isn't made so, and its structure may differ.", "known_errors": "At 34 sites r²SCAN's search was repeated with twice the effort and another seed. Of their 60 forms, 49 kept their energy within 0.05 eV. Seven came out lower, by up to 0.4 eV (about 30% of r²SCAN's gap), and four higher, by up to 0.75. Forms in five compositions were relaxed again in cells eight times as large, in r²SCAN at the lower cutoff and with no new search. Some bare vacancies then gave their electrons to the band, and fell by 0.4 to 1.5 eV (30% of r²SCAN's gap or more), so the small cell can hold forms that a film wouldn't. They were all three neutral ones whose filled level lay within 0.3 eV of the conduction edge, three of 13 from there to 0.7, and seven of nine at +1 within 0.6, but none of 13 deeper forms. With electrons kept at the defect, 39 levels moved by 0.05 eV (root mean square; 4% of that gap), and 81 formation energies by 0.06, but 20 others, in which more than five atoms move over 0.5 Å, by 0.18 (15%). At the same structures, 16 r²SCAN levels differed in VASP by 0.04 eV, and 40 formation energies by 0.07 (root mean squares; 3 and 5% of the gap). From each method's conduction edge, 29 levels lay on average 0.57 eV higher in r²SCAN than in the RPA with G₀W₀'s edge, and 0.40 higher in HSE06 (19 and 14% of G₀W₀'s gap). DD-PBE0's and HISS's differed from the RPA's by 2 and 5% of it (root mean squares), though their gaps are 17% wider. Where the ionised vacancy barely stays at its site, how far it settles depends on the search. ", "lab_check": "We found no measured thermodynamic level or formation energy of this defect in an amorphous film, so those and their trends with composition are unchecked. In crystalline ZnO, each method makes the vacancy deep, with no stable +1 charge, as is observed. Its filled level's depth there was 32% (1.0 eV) less than its absorption peak's energy in HSE06, which misses our bar of 0.8 eV, and 9 to 11% less in DD-PBE0 and HISS. With no bar set, 53 neutral vacancies' filled levels in amorphous InGaZnO₄ were compared with the mean optical depths of states in two sorts of transistor, which were put down to vacancies only by comparison with DFT. On average HSE06's were 17 and 31% too shallow, DD-PBE0's 36 and 13% too deep, and HISS's within 15%. HSE06's gap of amorphous InGaZnO₄ is 21% under measured ones, and DD-PBE0's and HISS's are 8 to 9% over.", "cell": {"atoms": "In48 Zn24 O96", "side_Å": 13.01, "film's_density_g/cm³": 6.48}, "site": "cell 7, site 121 (In2Zn), an O that was chosen at random, apart from its cell's others", "that_O_in_the_perfect_film": {"its_metals_(and_how_many_O_each_has)": "Zn at 1.90 Å (4 O), In at 2.05 Å (5 O), In at 2.08 Å (5 O)", "Bader_charge_e": -1.27, "electron's_potential_energy_over_the_mean_at_O_eV": 0.05, "atoms_within_3.5_Å_xyz": "O 0.00 0.00 0.00; Zn 0.21 -1.47 -1.18; In -1.89 0.78 0.19; In 1.87 0.89 0.17; O 1.81 1.36 -1.95; O -1.23 1.73 2.10; O -1.34 -2.59 -0.67; O -0.79 -0.69 -2.84; O 1.93 0.97 2.46; O 3.19 -0.71 0.23; O 1.57 3.02 0.51"}, "cell's_gap_eV": {"r²SCAN": 0.91, "HSE06": 1.94, "DD-PBE0": 2.59, "HISS": 2.83, "HSE06, relaxed": 2.01}, "calculated_static_permittivity_in_the_correction": 14.2, "charges": [{"charge": "+2", "starting_structures": "26, of which 10 went to another place or bonding", "has_settled_at_another_O_site": {"its_metals_(and_how_many_O_each_has)": "Zn at 1.90 Å (4 O), Zn at 2.06 Å (5 O), In at 2.19 Å (6 O), In at 2.34 Å (6 O)", "Bader_charge_e": -1.29, "electron's_potential_energy_over_the_mean_at_O_eV": 0.68}, "from_the_chosen_site_Å": 5.9, "film's_change": {"furthest_move": "O by 2.95 Å", "move_over_0.5_Å": "2 O", "bonds_broken": "4 In–O and 2 Zn–O", "bonds_made": "4 In–O and 1 Zn–O"}, "atoms_within_3.5_Å_xyz": "Zn 0.03 -0.40 2.06; In -2.30 0.58 0.22; O -1.30 1.28 -1.60; Zn -0.64 -2.24 -0.90; In 0.07 2.62 -0.52; O -1.22 2.13 1.09; O -1.82 -0.85 1.82; O 1.29 -2.01 -1.37; O 1.68 1.59 -1.54; O 1.67 -1.39 1.75; O -2.24 -1.25 -1.30; In 2.10 -0.32 -2.33; O -0.58 -3.35 0.79", "formation_energy_eV": {"r²SCAN": 1.58, "HSE06": 1.71, "DD-PBE0": 2.29, "HISS": 2.72, "HSE06, relaxed": 1.78}, "of_which_the_images'_correction_in_r²SCAN_eV": 0.4, "formation_energy_at_the_chosen_site,_before_it_settles_eV": {"r²SCAN": 1.83, "HSE06": 2.11, "DD-PBE0": 2.68, "HISS": 3.3, "HSE06, relaxed": 2.19}}, {"charge": "+1", "starting_structures": "6, of which 5 gave electrons to the conduction band", "trapped_electrons": {"of_the_highest_filled_level": "In with 4 O has 30% (and gains 0.48 e), In with 4 O has 6% (and gains 0.12 e)", "closest_of_those_metals": "In–In at 3.61 Å, against 3.76 in the perfect film"}, "film's_change": {"furthest_move": "O by 1.58 Å", "move_over_0.5_Å": "3 O and 1 Zn", "bonds_broken": "2 Zn–O", "bonds_made": "2 In–O and 3 Zn–O"}, "trapped_electrons'_Kohn–Sham_level_eV": {"r²SCAN": -0.31, "HSE06": -0.78, "DD-PBE0": -1.39, "HISS": -1.3}, "formation_energy_eV": {"r²SCAN": 2.89, "HSE06": 2.99, "DD-PBE0": 3.29, "HISS": 3.84}, "of_which_the_images'_correction_in_r²SCAN_eV": 0.1}, {"charge": "0", "starting_structures": "28, of which 6 gave electrons to the conduction band", "trapped_electrons": {"of_the_highest_filled_level": "In with 4 O has 22% (and gains 0.69 e), In with 4 O has 13% (and gains 0.42 e)", "closest_of_those_metals": "In–In at 2.94 Å, against 3.76 in the perfect film"}, "film's_change": {"furthest_move": "O by 1.43 Å", "move_over_0.5_Å": "3 O, 1 In and 1 Zn", "bonds_broken": "2 Zn–O", "bonds_made": "2 In–O and 3 Zn–O"}, "atoms_within_3.5_Å_xyz": "In 1.22 0.94 0.17; In -1.72 0.81 0.15; O 1.81 -1.02 0.12; Zn 0.51 -1.70 -1.10; O -0.51 -0.81 -2.67; O -1.15 -2.59 -0.59; O 1.73 1.41 -1.90; O -1.24 1.78 2.22; O 1.87 0.96 2.48; O 1.55 3.05 0.55; O -3.18 0.15 -1.37", "trapped_electrons'_Kohn–Sham_level_eV": {"r²SCAN": -0.36, "HSE06": -0.91, "DD-PBE0": -1.53, "HISS": -1.41, "HSE06, relaxed": -1.01}, "formation_energy_eV": {"r²SCAN": 2.87, "HSE06": 2.69, "DD-PBE0": 2.7, "HISS": 3.14, "HSE06, relaxed": 2.67}}], "level_(+2/0)_from_the_conduction_edge_eV": {"r²SCAN": 0.64, "HSE06": 0.49, "DD-PBE0": 0.2, "HISS": 0.21, "HSE06, relaxed": 0.45}, "stable_charge_at_the_conduction_edge,_before_any_hop": {"r²SCAN": "+2", "HSE06": "+2", "DD-PBE0": "+2", "HISS": "+2", "HSE06, relaxed": "+2"}, "those_methods_agree_on_it": true, "levels_with_every_charge_at_the_chosen_site_eV": {"(+2/0)": {"r²SCAN": 0.52, "HSE06": 0.29, "DD-PBE0": 0.01, "HISS": -0.08, "HSE06, relaxed": 0.24}, "(+2/+1)": {"r²SCAN": 1.06, "HSE06": 0.88, "DD-PBE0": 0.6, "HISS": 0.54}, "(+1/0)": {"r²SCAN": -0.02, "HSE06": -0.3, "DD-PBE0": -0.59, "HISS": -0.7}}, "correlation_energy_U_there,_the_second_electron's_level_less_the_first's_eV": {"r²SCAN": -1.07, "HSE06": -1.18, "DD-PBE0": -1.19, "HISS": -1.24}, "notes": ["At charge +1, in r²SCAN, the highest filled level lies over the conduction edge or within 0.6 eV of it, so in a larger cell the band may take its electrons.", "At charge +1, relaxing in HSE06 led to another structure, with a move of 0.6 Å, so that has no value.", "At charge 0, the film doesn't go back once the defect is undone, but in r²SCAN stays 0.10 eV over where it began."], "note_on_the_runs": "A run of rough relaxations has up to four, with the time of all and the steps of the longest.", "run_times": ["rough r²SCAN relaxations of a search, in our DFT code, 21 runs (167 to 168 atoms): 61 to 881 s each on 4 vCPUs (AMD EPYC, Intel Xeon).", "relaxations with a learned potential, and not DFT, 2 runs (167 atoms): 6 to 7 s each on one shared H100.", "rough r²SCAN relaxations of a search, in our DFT code, 23 runs (167 to 168 atoms): 45 to 791 s each on 8 vCPUs (AMD EPYC, Intel Xeon).", "r²SCAN relaxation and single point, in our DFT code, 6 runs (167 to 168 atoms): 159 to 508 s each on 8 vCPUs (AMD EPYC).", "single points in HSE06, DD-PBE0, HISS, with the search for lower states, in our DFT code, 4 runs (167 to 168 atoms): 44 to 51 s each on one H200.", "HSE06 relaxation and single point, in our DFT code, 5 runs (167 to 168 atoms): 20 to 44 s each on one H200.", "single points in HSE06, DD-PBE0, HISS, with the search for lower states, in our DFT code (167 atoms): 127 s on one H100.", "the molecule O₂ in each method, in our DFT code (2 atoms): 246 s on 8 vCPUs (AMD EPYC).", "r²SCAN force constants by finite differences, in our DFT code (168 atoms): 185 s on 8 vCPUs (AMD EPYC).", "single points in r²SCAN, HSE06, DD-PBE0, HISS, with the search for lower states, in our DFT code (168 atoms): 124 s on one H200.", "single points in HSE06, with the search for lower states, in our DFT code (168 atoms): 36 s on one H200."]}